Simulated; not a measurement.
{"formula": "Nd4N2Te3", "space_group": "Pnma", "property": "relaxed structure and formation energy", "method": {"name": "r²SCAN+rVV10", "program": "our DFT code"}, "notes": ["A learned potential took the relaxation's first steps, and DFT finished it. No distortion of lower symmetry was looked for, except any that an order of spins or orbitals brings, so the crystal may be unstable against one.", "The values with spin–orbit coupling rest on a further run, with no atom moved. All the others leave it out. In our tests on six compounds, our DFT code and VASP differed by 0.01 eV per atom on average in the coupling's effect on the formation energy.", "The hull is built from a list of measured and predicted phases of these elements, in the same method. Most of those were relaxed by a learned potential and then loosely by DFT, which in a few left the potential's cell as it was.", "A label such as Nd1 counts that element's sites, in the structure's order.", "The formation energy is relative to double hcp Nd, N₂ molecules and trigonal Te.", "Nd is calculated as trivalent, with its 4f electrons held in the core, so their moment and levels are left out. Its PAW file is pslibrary's, regenerated with an added f projector that was set by agreement with VASP.", "Holding 4f in the core leaves false steps in formation energy from one lanthanide to the next. The energy above the hull mostly cancels these steps. A frozen 4f shell overstates the lanthanides' contraction. In our r²SCAN tests against measured cells, insulators' volumes were typically 2% too large with Pr or Nd and 1 to 2% too small with Dy to Tm, against 0.5% too large with Y, La or Lu.", "Without spin–orbit coupling, a narrow gap in r²SCAN+rVV10 of a compound of Sb, Te, Hg or Tl can be too wide as well as too narrow.", "Its values with spin–orbit coupling are our DFT code's without it, plus the changes that VASP finds in r²SCAN, since our DFT code can't add it with our PAW files that hold 4f electrons in the core."], "values": {"formation_energy_eV_per_atom": -1.783, "energy_above_hull_meV_per_atom": 0, "band_gap_eV": 0.98, "gap_is_direct": false, "least_direct_gap_eV": 1.2, "density_g_per_cm3": 6.69, "volume_Å3_per_atom": 27.23, "magnetic_order_without_4f_moments": "none", "formation_energy_with_spin_orbit_eV_per_atom": -1.771, "band_gap_with_spin_orbit_eV": 0.95, "least_direct_gap_with_spin_orbit_eV": 1.16, "dimensions_of_bonding": 3, "is_polar": false, "nearest_neighbours_Å": {"Nd–N": 2.3, "Nd–Te": 3.09}, "neighbours": {"Nd1": "2 N at 2.34 Å (80° apart) and 4 Te (2 at 3.23 and 2 at 3.28 Å) [NdN₂Te₄ trigonal prism]", "Nd2": "2 N at 2.32 Å (81° apart), 6 Te (4 at 3.09 to 3.50 and 2 at 4.21 Å) and 5 Nd (1 at 3.44, 2 at 3.97 and 2 at 3.98 Å)", "Nd3": "2 N at 2.30 and 2.34 Å (82° apart), 5 Te at 3.31 to 3.52 Å and 1 Nd at 3.50 Å", "N": "4 Nd (1 at 2.30, 1 at 2.32 and 2 at 2.34 Å)", "Te1": "6 Nd at 3.09 to 3.45 Å", "Te2": "7 Nd (6 at 3.23 to 3.52 and 1 at 4.21 Å)"}, "lowest_mixture_of_other_formulas": [{"formula": "Nd3NTe3", "space_group": "P2_1/c", "share_of_atoms": 0.778, "formation_energy_eV_per_atom": -1.75, "structure_is_by_analogy": true}, {"formula": "NdN", "space_group": "Fm-3m", "share_of_atoms": 0.222, "formation_energy_eV_per_atom": -1.665, "structure_is_from": "the Materials Project"}], "energy_above_that_mixture_meV_per_atom": -52}, "structure": {"cell": {"a": 7.368, "b": 11.729, "c": 11.341}, "sites": [["Nd", "4c", 0.0916, 0.25, 0.1592], ["Nd", "4c", 0.2281, 0.25, 0.5308], ["Nd", "8d", 0.1462, 0.0496, 0.89], ["N", "8d", 0.0532, 0.622, 0.9674], ["Te", "4c", 0.4158, 0.25, 0.775], ["Te", "8d", 0.0657, 0.5792, 0.6357]], "relaxed_in": "r²SCAN+rVV10", "before_relaxation": {"source": "a calculated one from the Materials Project", "space_group": "Pnma", "cell": {"a": 7.414, "b": 11.796, "c": 11.413}, "sites": [["Nd", "4c", 0.0919, 0.25, 0.1575], ["Nd", "4c", 0.2314, 0.25, 0.532], ["Nd", "8d", 0.1461, 0.0485, 0.8905], ["N", "8d", 0.0523, 0.622, 0.9684], ["Te", "4c", 0.4156, 0.25, 0.7763], ["Te", "8d", 0.064, 0.58, 0.6368]]}}, "notes_on_the_results": {"notes": ["Through its 2 N and 4 Te, Nd1 shares edges with 11 Nd, and corners with 8 Nd (Nd–Te–Nd 112 to 168°). Through its 2 N and 6 Te, Nd2 shares faces with 6 Nd, edges with 7 Nd, and corners with 8 Nd. Through its 2 N and 5 Te, Nd3 shares faces with 3 Nd, edges with 9 Nd, and corners with 7 Nd.", "Learned potentials relaxed some other structures of this formula and put them higher, and DFT didn't calculate them, so one may still be lower. The nearest are in space groups Pnna and P2_1/c, and are estimated to lie about 15 and 15 meV per atom higher.", "The relaxed crystal is itself among the listed phases, one from the Materials Project, and the Materials Project or the COD lists a sample in its space group.", "No moments survive from a start with parallel spins.", "The band gap is indirect, from Γ to a point near k = (0.33, 0, 0). At their nearest, the two edges' k-points lie 0.28 Å⁻¹ apart. The least direct gap lies at Γ. Here k is in the reciprocal axes of the conventional cell.", "In VASP's r²SCAN, the gap with spin–orbit coupling is 0.97 eV, against 1.00 eV without it."], "on_the_method": {"known_error": "On compounds with a large volume per atom in our tests, it missed measured formation enthalpies by 0.06 eV per atom and volumes by 1.7% on average. Its competing phases and elements may have used any of our builds. Put on one zero, their energies agreed within 0.13 meV per atom in nine of ten, but about one magnetic run in fifty ended in another state."}}, "run_times": {"relaxation_and_ground_state": ["The learned potential PET-OMat, first guess at the structure, which DFT may not use (36 atoms): 13 s on 4 vCPUs (Intel Xeon).", "Our DFT code, r²SCAN+rVV10 single point, 3 runs (36 atoms): from 18 s (12 k-points, spin-polarised) to 24 s (54 k-points) on 16 vCPUs (AMD EPYC), summing to 62 s.", "Our DFT code, r²SCAN+rVV10 relaxation (36 atoms, 24 k-points, 5 steps): 33 s on 16 vCPUs (AMD EPYC).", "Our DFT code, r²SCAN+rVV10 single point with band energies, 2 runs (36 atoms, 24 k-points): 28 s (bands at 15 k-points) and 36 s (bands at 36 k-points) on 16 vCPUs (AMD EPYC)."]}}